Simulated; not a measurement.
{"formula": "SrMnSnBr6", "space_group": "P-31c", "property": "refractive index and optical absorption", "method": {"name": "r²SCAN+U+rVV10 by independent particles, moved to HSE06's gap, without excitons, local fields, phonons or spin–orbit coupling", "program": "dft", "known_error": "We have no test on magnets, and in our tests on 54 other crystals with direct gaps over 1.2 eV, it missed the refractive index measured below the gap by 3% on average."}, "notes": ["In a magnet one shift for all transitions is crude, and those within an ion's own shell, which colour many such crystals, are missing.", "Spin–orbit coupling, which is left out, narrows the band gap by an estimated 0.20 eV, and may move the onsets by as much.", "The onsets share the error of HSE06's gap. We have no test on such magnets, and in our tests on 44 magnetic insulators of 3d metals HSE06 missed the measured gap by 0.7 eV on average.", "The remaining notes are on the crystal's structure and ground state.", "In our tests on five chlorides and bromides, the gap in r²SCAN with a U was up to 1.5 eV too narrow.", "With spin–orbit coupling a gap in r²SCAN+U+rVV10 is usually too narrow, so it needn't be nearer the real one than the gap without.", "r²SCAN+U+rVV10 can choose the wrong magnetic order, or give one to a crystal that really has none."], "values": {"refractive_index_at_long_wavelengths": 2.05, "electronic_permittivity": 4.19, "refractive_index_at_589_nm": 2.15, "refractive_index_at_589_nm_by_polarisation": {"across c": 2.16, "along c": 2.12}, "birefringence_at_long_wavelengths": 0.034, "birefringence_at_589_nm": 0.036, "abbe_number": 14, "onset_of_direct_absorption_at_1_per_μm_eV": 3.56, "onset_above_band_gap_eV": 0.05, "onset_of_direct_absorption_at_10_per_μm_eV": 3.82, "direct_absorption_at_589_nm_per_μm": 0, "efficiency_of_an_ideal_solar_cell_0.5_μm_thick_by_direct_absorption_percent": 1.0}, "structure": {"cell": {"a": 7.274, "c": 12.667}, "sites": [["Sr", "2c", "1/3", "2/3", 0.25], ["Mn", "2d", "2/3", "1/3", 0.25], ["Sn", "2b", 0, 0, 0], ["Br", "12i", 0.0347, 0.3627, 0.6253]], "relaxed_in": "r²SCAN+U+rVV10 (U = 1.7 eV on Mn)", "starting_structure": "a calculated one from the Alexandria database"}, "ground_state": {"method": "r²SCAN+U+rVV10", "program": "dft", "energy_above_hull_meV_per_atom": 62, "magnetic_order": "antiferromagnetic"}, "notes_on_the_results": {"notes": ["Every transition is moved up by 0.50 eV, which makes the least direct gap 3.53 eV, as in HSE06. That is also its band gap, to within 0.02 eV.", "The transition across r²SCAN+U+rVV10's least direct gap, at H, is weak: its Kane energy 2|p|²/m is 0.94 eV, as a mean over polarisations (1.4 across c and 0.00 along c). The first transition at that point whose mean Kane energy is 1 eV or more lies 0.43 eV higher.", "Some polarisation reaches 1 per μm at 3.55 eV, and at 3.74 eV all of them do, a spread of 0.20 eV. By axis, it is first reached at 3.55 eV across c and 3.74 eV along c.", "Up to 11 eV, the mean ε₂, smoothed by 0.1 eV, has peaks of 4.8 at 4.2 eV, 5.1 at 5.8 eV, 3.6 at 8.3 eV and 4.3 at 9.9 eV.", "The remaining notes are on the crystal's structure and ground state.", "The spins lie 7.3 Å or more apart and hardly couple, so they would be paramagnetic at all but the lowest temperatures."]}, "run_times": {"this_property": ["HSE06 single point with band energies (18 atoms, 12 k-points, bands at 4 k-points, spin-polarised): 2.6 min on 16 vCPUs (Intel Xeon).", "PBEsol+U single point (18 atoms, 2×2×2 k-mesh, spin-polarised): 7 s on 4 vCPUs (Intel Xeon).", "HSE06 single point (18 atoms, 12 k-points, spin-polarised): 46 s on 16 vCPUs (Intel Xeon).", "r²SCAN+U+rVV10 single point with independent-particle optics (18 atoms, 75 k-points, 202 bands, k·p interpolation between the k-points, spin-polarised): 2.0 min on 16 vCPUs (Intel Xeon).", "r²SCAN+U+rVV10 single point with independent-particle optics (18 atoms, 75 k-points, 1 k-point for the optics, 62 empty bands, spin-polarised): 96 s on 16 vCPUs (Intel Xeon).", "Together these used 1.9 vCPU-hours."]}}